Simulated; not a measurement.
{"formula": "Sr2Zn", "space_group": "Pnma", "property": "orbital make-up of the electronic states", "method": {"name": "r²SCAN, with Löwdin's projections of the states", "program": "our DFT code", "known_error": "In our tests on 61 crystals, our DFT code and VASP agreed within 0.05 eV on a centre and 1 point on a share nine times in ten, but another choice of orbitals often changes a share by 10 to 60% of itself, and typically moves a centre by 0.1 eV, or by 0.3 for an early metal's d and 0.7 for a metal's p."}, "notes": ["Our DFT code projects the states on free atoms' orbitals, made orthogonal by Löwdin's method, and our own script averages over energy, so counts and shares are approximate."], "caution": "Some of these results are doubtful; see the notes after them.", "values": {"filled_shells": null, "shares_at_the_fermi_level_percent": null}, "structure": {"cell": {"a": 8.229, "b": 5.341, "c": 10.206}, "sites": [["Sr", "4c", 0.0229, 0.25, 0.171], ["Sr", "4c", 0.1473, 0.25, 0.5741], ["Zn", "4c", 0.2464, 0.25, 0.8884]], "relaxed_in": "r²SCAN", "starting_structure": "a calculated one from the Alexandria database"}, "ground_state": {"method": "r²SCAN", "program": "our DFT code", "energy_above_hull_meV_per_atom": 44, "magnetic_order": "ferromagnetic", "kind_of_order_is_decided_in_this_method": false}, "notes_on_the_results": {"notes": ["A run for this analysis departs from the ground state's: a moment differs by 0.25 μB. So one of the two isn't converged, or they are in different states. For that reason its figures, which follow, don't count as the crystal's values. Filled states per atom, of the shells that this analysis covers, with their centre, and in brackets their mean energies around the 10% and the 90% mark: Zn 3d, 10.0 electrons at −7.18 eV (−7.22 to −7.14). Energies are from the Fermi level, and states are counted down to −17 eV. A shell may have gaps between its marks, and a little weight in a distant band can pull either one far out.", "A run for this analysis departs from the ground state's: a moment differs by 0.25 μB. So one of the two isn't converged, or they are in different states. For that reason its figures, which follow, don't count as the crystal's values. States at the Fermi level, per eV and per atom of each element: Sr 4d 0.909 and Zn 3d 0.003. So the states there are 72% Sr 4d and 28% in other orbitals. The d shell of Sr is wide enough to take in part of its neighbours' states, so its share can be too high. All the states, of both spins, per eV and atom: 0.838 at the Fermi level. Below it they average 1.010 over 0.3 eV and 0.649 over 1.5 eV, and above it 1.163 and 0.925. Within 1.5 eV of the Fermi level, and averaged over about 0.1 eV, that density is highest (1.51) at the upper end of that range. It is lowest (0.32) at +0.75 eV.", "The remaining notes are on the crystal's structure and ground state.", "Another structure of this formula, one built by analogy with a form of Sr₂Mg, in space group I4/mmm, lies 39 meV per atom below the crystal.", "The magnetic order is undecided, since a rougher run with opposed spins, which are slight within the atomic spheres, ended near or below parallel spins and wasn't followed up. DFT often gives a metal weak moments that the real one lacks, so this one's may not be real."]}, "run_times": {"this_property": ["Our DFT code, r²SCAN single point with density of states, 4 runs (12 atoms, 140 k-points, 672-point k-mesh for the density of states, spin-polarised): 1.7 to 4.3 min each on 16 vCPUs, summing to 14 min.", "Our DFT code, r²SCAN single point with density of states, 2 runs (12 atoms, 420 k-points, 672-point k-mesh for the density of states, spin-polarised): 8.6 to 15 min each on 32 vCPUs (Intel Xeon).", "Together these used 16 vCPU-hours.", "Of these, the runs added for the analysis of the shells (methods run: r²SCAN) used 9.7 vCPU-hours.", "Of these, the runs added for the analysis of the Fermi level (methods run: r²SCAN) used 6.6 vCPU-hours.", "A calculation may also rest on runs that weren't added for it."]}}